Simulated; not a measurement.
{"formula": "Rb2ThMo3O12", "space_group": "C2/c", "property": "orbital make-up of the electronic states", "method": {"name": "r²SCAN, with Löwdin's projections of the states", "program": "our DFT code", "known_error": "In our tests on 61 crystals, our DFT code and VASP agreed within 0.05 eV on a centre and 1 point on a share nine times in ten, but another choice of orbitals often changes a share by 10 to 60% of itself, and typically moves a centre by 0.1 eV, or by 0.3 for an early metal's d and 0.7 for a metal's p."}, "notes": ["Our DFT code projects the states on free atoms' orbitals, made orthogonal by Löwdin's method, and our own script averages over energy, so counts and shares are approximate.", "A shell's centre is the mean energy of the middle 80% of its filled states, over all its element's atoms, and its marks are the means around their 10% and 90% points. Its count includes its share of the bonds, so a formally empty shell has one too.", "What a shell has below the lowest energy that is counted, as in the 2s bands of N, O and F, is left out, so its count can be short.", "Energies are from the valence-band top, and states are counted down to −12 eV, or −17 for Rb 4p. A shell may have gaps between its marks, so its centre is a mean and needn't be a level. Weight in a distant band can pull a mark far out, and the centre too.", "The shares of the highest filled and the lowest empty state are means over any states that are degenerate with them. Those within 0.3 eV can differ, since a flatter band nearby can outweigh that state.", "In reality the 5f states of Th are much changed by spin–orbit coupling and by correlation, which are left out, so their figures are only a rough guide.", "The rest of the states lies in shells that aren't named, such as most elements' outer s, or in no orbital, as between the atoms. Most metals' empty p shells aren't projected on, so their neighbours' counts and shares take in part of that weight.", "The d shell of Th is wide enough to take in part of the neighbours' states, so its weight in the filled states can be too high.", "The f shell of Th is empty in the free atom, so its count is mixed in from other states, and its weight in the filled states depends much on the projection.", "r²SCAN puts the empty f levels of Th too low, so their share of the lowest empty states can be too high.", "These states are calculated without spin–orbit coupling, which would split Rb 4p, Th 5f and Th 6d.", "The remaining notes are on the crystal's structure and ground state.", "In a wide-gap oxide of Ti, V, Nb, Ta, Mo or W, the gap in r²SCAN is typically 0 to 15% below the measured edge of absorption, by our tests."], "structure": {"cell": {"a": 18.274, "b": 12.514, "c": 5.38, "beta": 104.75}, "sites": [["Rb", "8f", 0.1676, 0.122, 0.4299], ["Th", "4e", 0, 0.3754, 0.25], ["Mo", "4e", 0, 0.8476, 0.25], ["Mo", "8f", 0.1518, 0.3958, 0.8938], ["O", "8f", 0.0392, 0.2338, 0.5345], ["O", "8f", 0.0713, 0.4603, 0.6476], ["O", "8f", 0.0723, 0.072, 0.9211], ["O", "8f", 0.1056, 0.3203, 0.0951], ["O", "8f", 0.2017, 0.3071, 0.7581], ["O", "8f", 0.2148, 0.4777, 0.1068]], "relaxed_in": "r²SCAN", "starting_structure": "a measured one from the Crystallography Open Database"}, "values": {"filled_shells": {"Rb 4p": {"electrons_per_atom": 6.0, "centre_eV": -7.75, "lower_mark_eV": -7.9, "upper_mark_eV": -7.5}, "Th 6d": {"electrons_per_atom": 1.3, "centre_eV": -3.12, "lower_mark_eV": -4.4, "upper_mark_eV": -1.1}, "Th 5f": {"electrons_per_atom": 0.6, "centre_eV": -1.94, "lower_mark_eV": -3.6, "upper_mark_eV": -0.6}, "Mo 4d": {"electrons_per_atom": 3.4, "centre_eV": -3.47, "lower_mark_eV": -4.3, "upper_mark_eV": -2.4}, "O 2p": {"electrons_per_atom": 4.7, "centre_eV": -1.81, "lower_mark_eV": -3.9, "upper_mark_eV": -0.3}}, "shares_within_0.3_eV_of_the_valence_band_top_percent": {"O 2p": 97, "the rest": 2}, "shares_within_0.3_eV_of_the_conduction_band_bottom_percent": {"Mo 4d": 56, "O 2p": 29, "Th 5f": 5, "Th 6d": 4, "the rest": 6}, "shares_of_the_highest_filled_state_percent": {"O 2p": 96, "Mo 4d": 1, "Th 6d": 1, "the rest": 2}, "shares_of_the_lowest_empty_state_percent": {"Mo 4d": 58, "O 2p": 25, "Th 6d": 8, "Th 5f": 1, "the rest": 8}}, "ground_state": {"method": "r²SCAN", "program": "our DFT code", "energy_above_hull_meV_per_atom": 0, "magnetic_order": "none"}, "notes_on_the_results": {"notes": ["The highest energy at which Rb 4p holds most of the states is −7.63 eV, and the next band begins 3.05 eV above that."]}, "run_times": {"this_property": ["Our DFT code, r²SCAN single point with density of states (36 atoms, 45 k-points, 396-point k-mesh for the density of states): 1.8 min on 16 vCPUs (AMD EPYC)."]}}